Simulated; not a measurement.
{"formula": "Sc6RuCu", "space_group": "I4/mmm", "property": "Mössbauer parameters", "of": {"nucleus": "99Ru"}, "method": {"name": "r²SCAN", "program": "dft", "known_error": "In our tests its isomer shifts missed 11 measured ones by 0.06 mm/s on average, of a range of 1.9."}, "notes": ["The parameters are for atoms at rest. Velocities are for the γ ray of 89.4 keV. The coupling is eQVzz, for the excited level's tabulated quadrupole moment Q of +231 mb (Stone, IAEA, INDC(NDS)-0833, 2021).", "The hyperfine field rests on the calculated magnetic order, leaves out its orbital and dipolar parts, which can be as large, and isn't given as a value. In our tests on two oxides, with parallel spins, it was 0.9 and 2.9 times the measured one.", "The isomer shift is against Ru metal, from the density at the nucleus by a straight line that is fitted to the measured shifts of 11 sites. Four of those are complex ions, which we calculated in salts of our own choice. We haven't compared this nucleus's calculated couplings with measured ones.", "The gradients are those of the magnetic state, whose order, uneven filling of the orbitals or slight distortion can give a site a gradient or an asymmetry that the structure's symmetry forbids.", "The remaining notes are on the crystal's structure and ground state.", "r²SCAN can give a metal moments that are too large, or that the real one lacks, and can choose the wrong order."], "structure": {"cell": {"a": 4.615, "c": 15.734}, "sites": [["Sc", "4e", 0, 0, 0.2472], ["Sc", "8g", 0, 0.5, 0.0983], ["Ru", "2a", 0, 0, 0], ["Cu", "2b", 0, 0, 0.5]], "relaxed_in": "r²SCAN", "starting_structure": "a calculated one from the Alexandria database"}, "values": {"sites": {"Ru": {"isomer_shift_mm_per_s": 0.18, "quadrupole_coupling_mm_per_s": -0.27, "Vzz_1e21_V_per_m2": -3.51, "asymmetry": 0, "Vzz_axis": "along c", "contact_hyperfine_field_T": null}}}, "ground_state": {"method": "r²SCAN", "program": "dft", "energy_above_hull_meV_per_atom": 70, "magnetic_order": "antiferromagnetic"}, "notes_on_the_results": {"notes": ["At Ru the calculation gives a contact hyperfine field of zero.", "By Löwdin's projections, Ru's d orbitals hold 7.64 electrons, and dxy + dx²−y² − (dxz + dyz)/2 − dz² is −0.04, with z along the axis of Vzz. These counts move charge from anions to cations, so they compare only between sites with like neighbours, and to about 0.03 electron. A positive imbalance makes Vzz more positive, but uneven p orbitals, which aren't counted, often outweigh it."]}, "run_times": {"this_property": ["r²SCAN single point with electric field gradients, 2 runs (16 atoms, spin-polarised): 26 s (256 k-points) and 53 s (588 k-points) on 16 vCPUs (AMD EPYC).", "r²SCAN single point (16 atoms, 288 k-points, spin-polarised): 40 s on 16 vCPUs (AMD EPYC).", "Together these used 32 vCPU-minutes."]}}